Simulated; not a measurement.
{"formula": "Ho2NiB4O10", "space_group": "P2_1/c", "property": "dielectric response", "method": {"name": "r²SCAN+U (U = 2.4 eV on Ni) finite displacements for the vibrations and the Born charges, by forces and Berry phases, and HSE06 perturbation theory for the electronic permittivity, at 0 K, in its magnetic order", "program": "our DFT code", "known_error": "In our tests of this method on magnetic insulators in which HSE06 gave a value, most of them with a U, the electronic permittivity was typically 5% from the measured one (12 crystals, whose mean errors reached 10%), and the static one typically 7% (15, many measured at room temperature, whose mean errors reached 21%), but no tested crystal had 4f in the core."}, "notes": ["Perturbation theory here doesn't take r²SCAN with spin, so the electronic permittivity is HSE06's, on the same structure.", "The indices and the reflectance, at normal incidence, hold well below the gap and above the vibrations, and the polarisability is by Clausius and Mossotti's relation. A single permittivity is a mean over directions, and the single index and the reflectance follow from the mean electronic permittivity. The principal indices are listed lowest first, and the birefringence is their spread.", "Tensors have x along a and y in the plane of a and b, and a Born tensor is that of the atom at its site's listed position, with a row for each direction of the field. An element's sites are numbered in the structure's order.", "The listed frequencies are harmonic, at Γ and transverse, with each degenerate set given once. Stability away from Γ wasn't calculated.", "The remaining notes are on the crystal's structure and ground state.", "Ho is calculated as trivalent, with its 4f electrons held in the core, so their moment and levels are left out. Its PAW file is pslibrary's, regenerated with an added f projector that was set by agreement with VASP.", "In our tests on oxides of divalent Mn or Ni, the gap in r²SCAN with a U was mostly too narrow, by up to 1.8 eV.", "r²SCAN+U can choose the wrong magnetic order, or give one to a crystal that really has none."], "caution": "The crystal's structure or ground state is in some doubt; see the notes after the results.", "structure": {"cell": {"a": 4.499, "b": 7.205, "c": 9.343, "beta": 91.28}, "sites": [["Ho", "4e", 0.0039, 0.1014, 0.6654], ["Ni", "2a", 0, 0, 0], ["B", "4e", 0.4633, 0.0961, 0.161], ["B", "4e", 0.472, 0.7349, 0.0849], ["O", "4e", 0.2231, 0.5965, 0.3334], ["O", "4e", 0.2502, 0.6079, 0.0392], ["O", "4e", 0.3217, 0.5925, 0.6427], ["O", "4e", 0.3259, 0.1702, 0.295], ["O", "4e", 0.3319, 0.2068, 0.0373]], "relaxed_in": "r²SCAN+U (U = 2.4 eV on Ni)", "starting_structure": "a measured one from the Crystallography Open Database"}, "values": {"static_permittivity": 9.39, "electronic_permittivity": 3.42, "ionic_permittivity": 5.97, "refractive_index": 1.85, "principal_refractive_indices": [1.827, 1.85, 1.87], "birefringence": 0.043, "reflectance_below_the_gap": 0.089, "electronic_polarisability_Å3_per_formula_unit": 16.1, "static_permittivity_tensor": [[9.29, 0, 0.21], [0, 9.59, 0], [0.21, 0, 9.3]], "electronic_permittivity_tensor": [[3.46, 0, 0.04], [0, 3.34, 0], [0.04, 0, 3.46]], "born_charges_e": [{"site": "Ho", "mean": 3.78, "tensor": [[3.53, -0.03, -0.01], [-0.13, 3.83, -0.14], [-0.02, -0.13, 3.97]]}, {"site": "Ni", "mean": 1.94, "tensor": [[2.35, 0.1, 0.16], [0.03, 1.6, 0.2], [0.16, 0.2, 1.87]]}, {"site": "B1", "mean": 2.43, "tensor": [[2.74, 0.15, 0.14], [0.02, 2.17, 0.1], [-0.01, 0.06, 2.38]]}, {"site": "B2", "mean": 2.71, "tensor": [[2.76, 0.19, -0.02], [0.14, 2.72, -0.02], [0.15, -0.02, 2.65]]}, {"site": "O1", "mean": -1.95, "tensor": [[-2.5, -0.01, -0.04], [-0.05, -1.7, -0.08], [0.05, -0.16, -1.66]]}, {"site": "O2", "mean": -2.11, "tensor": [[-2.12, -0.73, -0.34], [-0.79, -2.07, 0.06], [-0.39, 0.07, -2.14]]}, {"site": "O3", "mean": -1.93, "tensor": [[-1.79, -0.01, 0.1], [-0.11, -2.31, 0.26], [0.09, 0.21, -1.69]]}, {"site": "O4", "mean": -1.96, "tensor": [[-1.85, -0.12, -0.22], [-0.07, -1.71, -0.36], [-0.16, -0.29, -2.33]]}, {"site": "O5", "mean": -1.93, "tensor": [[-1.95, -0.07, 0.31], [-0.03, -1.72, 0.29], [0.22, 0.3, -2.11]]}], "infrared_active_frequencies_cm-1": [111, 124, 125, 174, 183, 187, 195, 219, 221, 240, 261, 283, 288, 301, 336, 343, 380, 386, 404, 416, 435, 471, 478, 486, 505, 519, 576, 588, 598, 629, 644, 647, 669, 673, 725, 746, 749, 780, 789, 805, 820, 877, 887, 919, 929, 957, 998, 1062, 1082, 1105, 1146], "permittivity_that_each_adds": [0.09, 0.0, 0.12, 0.36, 0.0, 0.16, 0.31, 0.35, 0.18, 0.57, 0.36, 0.12, 0.11, 0.63, 0.3, 0.02, 0.01, 0.09, 0.03, 0.0, 0.01, 0.0, 0.01, 0.0, 0.06, 0.0, 0.01, 0.05, 0.02, 0.01, 0.0, 0.12, 0.04, 0.0, 0.0, 0.52, 0.63, 0.01, 0.0, 0.0, 0.04, 0.03, 0.0, 0.09, 0.05, 0.01, 0.0, 0.01, 0.03, 0.0, 0.35], "other_optical_frequencies_cm-1": [105, 112, 120, 162, 165, 181, 245, 265, 267, 292, 324, 332, 343, 367, 374, 405, 413, 419, 434, 460, 468, 470, 503, 517, 577, 581, 624, 631, 647, 674, 713, 725, 727, 729, 752, 772, 796, 808, 904, 925, 933, 972, 989, 1003, 1061, 1098, 1114, 1125], "highest_polar_longitudinal_frequency_cm-1": 1327}, "ground_state": {"method": "r²SCAN+U", "program": "our DFT code", "energy_above_hull_meV_per_atom": 0, "magnetic_order_without_4f_moments": "ferromagnetic", "kind_of_order_is_decided_in_this_method": false}, "notes_on_the_results": {"notes": ["Of the 5.97 that the ions add to the mean permittivity, 0.63 comes from the vibration at 301 cm⁻¹ (kinetic energy 62% O and 21% Ni), 0.63 from that at 749 cm⁻¹ (59% B and 41% O) and 0.57 from that at 240 cm⁻¹ (51% O and 34% Ni). The lowest vibration that adds 0.1 or more is at 125 cm⁻¹ (66% Ho, 18% Ni and 13% O), and adds 0.12. The polar vibrations' mean frequency, weighted by what each adds and taken over inverse squares, is 278 cm⁻¹. That leaves out those under 125 cm⁻¹, which together add only 0.09.", "The lowest optical vibration's kinetic energy is 95% Ho, and the highest one's 79% B and 21% O.", "The structure's symmetry forbids piezoelectricity.", "For comparison, the crystal was relaxed again and calculated wholly in PBEsol, with a U of 6.2 eV on Ni. Its volume there is 0.5% smaller. Its gap on the k-mesh is then 3.74 eV. That gives a mean electronic permittivity of 3.78 and a static one of 9.73, with the lowest vibration at 104 cm⁻¹. That relaxation, and any run in PBEsol with phonons or Berry phases, count in this record's times, but not in its values.", "The remaining notes are on the crystal's structure and ground state.", "The magnetic order is undecided, since the lowest states are too close to rank with confidence.", "The gap depends on the order: in r²SCAN+U and on the same k-points, another state, with opposed spins and no net moment, has a gap that is 0.09 eV wider."]}, "run_times": {"this_property": ["Our DFT code, r²SCAN+U finite-difference Γ-point phonons with their ground state (34 atoms, 36 k-points, spin-polarised): 27 min on 16 vCPUs (AMD EPYC).", "Our DFT code, r²SCAN+U single point with Berry-phase polarisation, 52 runs (34 atoms, 60 k-points, spin-polarised): 20 to 80 s each on 16 vCPUs, summing to 38 min.", "Our DFT code, HSE06 single point (34 atoms, 8 k-points, spin-polarised): 2.2 min on 16 vCPUs (AMD EPYC).", "Our DFT code, HSE06 DFPT permittivity and Born charges with their ground state (34 atoms, 8 k-points, spin-polarised): 13 min on 16 vCPUs (AMD EPYC).", "Our DFT code, PBEsol+U single point (34 atoms, 36 k-points, spin-polarised): 36 s on 4 vCPUs (AMD EPYC).", "Our DFT code, PBEsol+U single point (34 atoms, 120 k-points, spin-polarised): 38 s on 16 vCPUs (AMD EPYC).", "Our DFT code, PBEsol+U relaxation (34 atoms, 36 k-points, spin-polarised, 6 steps): 61 s on 16 vCPUs (AMD EPYC).", "Our DFT code, PBEsol+U single point with band energies, 3 runs (34 atoms, 120 k-points, spin-polarised): from 41 s (bands at 55 k-points) to 62 s (bands at 90 k-points) on 16 vCPUs (AMD EPYC), summing to 2.4 min.", "Our DFT code, PBEsol+U DFPT Γ-point phonons, permittivity and Born charges with their ground state (34 atoms, 36 k-points, 144-point k-mesh for the field's response in a reduced basis, spin-polarised): 30 min on 16 vCPUs (AMD EPYC).", "Together these used 31 vCPU-hours."]}}